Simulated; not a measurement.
{"series": "Capture at the (+1/0) level of Cu on a group-IV site, in several hosts", "what_changes": "the host", "about": "These values are gathered from the members' own records, and the series may have further members that aren't given here. A pair of members is compared in the methods that have both. The methods disagree on it if two put it in opposite orders, each by more than any stated margin, and it's otherwise too close to tell if one is within that margin. Signs are counted likewise. A percentage is null where the mean size is within the margin. Agreement between methods doesn't show that they're right.", "quantities": [{"quantity": "the level above the valence band, in eV", "methods_and_checks": ["DFT, in supercells of 120 to 224 sites, with the screened hybrid HSE06, r²SCAN with 1/ε∞ of exact exchange (DD-r²SCAN), the middle-range hybrid HISS and plain r²SCAN. Each has its own band edges and its own curves, along the line between the two charges' minima. A small v is a vacancy. HSE06's levels passed their lab check, missing 55 measured ones, mostly in Si, Ge and GaN, by 0.13 eV on average (10% of the gap), while HISS's and r²SCAN's failed it. HSE06's differences within a host missed by 0.14 eV, nearly their own mean size, its only three in oxides were about 0.4 eV too shallow, and no gate oxide or silicon nitride was checked."], "members": [{"member": "Cu_Si in 3C-SiC", "note": "Its own record has further notes.", "HSE06": 0.17, "DD-r²SCAN": 0.28, "HISS": 0.26, "r²SCAN": 0.06}, {"member": "Cu_Si in 4H-SiC", "note": "It lies on the hexagonal site of Si. Its own record has further notes. It's outside the gap in r²SCAN.", "HSE06": 0.08, "DD-r²SCAN": 0.18, "HISS": 0.16, "r²SCAN": -0.02}, {"member": "Cu_C in diamond", "note": "Its own record has further notes.", "HSE06": 0.83, "DD-r²SCAN": 0.92, "HISS": 0.98, "r²SCAN": 0.54}], "agreement": {"margin": 0.03, "all methods": {"on_each_member's_sign": {"agree": 2, "disagree": 0, "too_close_to_tell": 1}, "on_each_pair's_order": {"agree": 3, "disagree": 0}}, "DD-r²SCAN against HSE06": {"on_each_member's_sign": {"agree": 3, "disagree": 0}, "on_each_pair's_order": {"agree": 3, "disagree": 0}, "mean_difference": 0.1, "mean_absolute_difference_as_percent_of_the_mean_size": 27.8, "mean_absolute_difference_in_changes_between_members_as_percent_of_their_mean_size": 2.7}, "HISS against HSE06": {"on_each_member's_sign": {"agree": 3, "disagree": 0}, "on_each_pair's_order": {"agree": 3, "disagree": 0}, "mean_difference": 0.107, "mean_absolute_difference_as_percent_of_the_mean_size": 29.6, "mean_absolute_difference_in_changes_between_members_as_percent_of_their_mean_size": 9.3}, "r²SCAN against HSE06": {"on_each_member's_sign": {"agree": 2, "disagree": 0, "too_close_to_tell": 1}, "on_each_pair's_order": {"agree": 3, "disagree": 0}, "mean_difference": -0.167, "mean_absolute_difference_as_percent_of_the_mean_size": 46.3, "mean_absolute_difference_in_changes_between_members_as_percent_of_their_mean_size": 25.3}}}, {"quantity": "the mean of the two charges' relaxation energies, in eV", "methods_and_checks": ["DFT, in supercells of 120 to 224 sites, with the screened hybrid HSE06, r²SCAN with 1/ε∞ of exact exchange (DD-r²SCAN), the middle-range hybrid HISS and plain r²SCAN. Each has its own band edges and its own curves, along the line between the two charges' minima. A small v is a vacancy. These missed their lab check: 20 in HSE06, mostly in GaN, were too large by 0.17 eV on average (53% of their mean), as an offset and not a factor, though changes within a host were good to 28%."], "members": [{"member": "Cu_Si in 3C-SiC", "note": "Its own record has further notes.", "HSE06": 0.2, "DD-r²SCAN": 0.2, "HISS": 0.23, "r²SCAN": 0.14}, {"member": "Cu_Si in 4H-SiC", "note": "It lies on the hexagonal site of Si. Its own record has further notes. r²SCAN's rests on an extended curve.", "HSE06": 0.2, "DD-r²SCAN": 0.2, "HISS": 0.23, "r²SCAN": 0.14}, {"member": "Cu_C in diamond", "note": "Its own record has further notes.", "HSE06": 0.17, "DD-r²SCAN": 0.17, "HISS": 0.19, "r²SCAN": 0.14}], "agreement": {"margin": 0.03, "all methods": {"on_each_member's_sign": {"agree": 3, "disagree": 0}, "on_each_pair's_order": {"agree": 0, "disagree": 0, "too_close_to_tell": 3}}, "DD-r²SCAN against HSE06": {"on_each_member's_sign": {"agree": 3, "disagree": 0}, "on_each_pair's_order": {"agree": 0, "disagree": 0, "too_close_to_tell": 3}, "mean_difference": 0.0, "mean_absolute_difference_as_percent_of_the_mean_size": 0.0, "mean_absolute_difference_in_changes_between_members_as_percent_of_their_mean_size": null}, "HISS against HSE06": {"on_each_member's_sign": {"agree": 3, "disagree": 0}, "on_each_pair's_order": {"agree": 0, "disagree": 0, "too_close_to_tell": 3}, "mean_difference": 0.0267, "mean_absolute_difference_as_percent_of_the_mean_size": 14.0, "mean_absolute_difference_in_changes_between_members_as_percent_of_their_mean_size": null}, "r²SCAN against HSE06": {"on_each_member's_sign": {"agree": 3, "disagree": 0}, "on_each_pair's_order": {"agree": 0, "disagree": 0, "too_close_to_tell": 3}, "mean_difference": -0.05, "mean_absolute_difference_as_percent_of_the_mean_size": 26.3, "mean_absolute_difference_in_changes_between_members_as_percent_of_their_mean_size": null}}}, {"quantity": "the classical barrier to capturing a hole, in eV, where the level is in the gap and the curves give one under 2.5", "methods_and_checks": ["DFT, in supercells of 120 to 224 sites, with the screened hybrid HSE06, r²SCAN with 1/ε∞ of exact exchange (DD-r²SCAN), the middle-range hybrid HISS and plain r²SCAN. Each has its own band edges and its own curves, along the line between the two charges' minima. A small v is a vacancy. These missed their lab check: half of 16 in HSE06 were 0.12 to 2.3 eV where the measured activation energy is under 0.09, so a high one doesn't show that the real capture is slow."], "members": [{"member": "Cu_Si in 3C-SiC", "note": "Its own record has further notes. DD-r²SCAN's rests on an extended curve.", "HSE06": 0.0, "DD-r²SCAN": 0.01, "HISS": 0.0, "r²SCAN": 0.01}, {"member": "Cu_Si in 4H-SiC", "note": "It lies on the hexagonal site of Si. Its own record has further notes.", "HSE06": 0.02, "DD-r²SCAN": 0.0, "HISS": 0.0}, {"member": "Cu_C in diamond", "note": "Its own record has further notes. HSE06's, DD-r²SCAN's and HISS's rest on an extended curve."}]}]}